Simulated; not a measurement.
{"material": "amorphous Lu₀.₆Ta₀.₄O₁.₁₆N₀.₅ on GaN", "family": "amorphous insulators on GaN and silicon carbide", "design": {"channel": "GaN", "host": "Lu", "guest": "Ta", "share": 0.4, "nitrogen": 0.3}, "what": "one cell of amorphous Lu₀.₆Ta₀.₄O₁.₁₆N₀.₅", "formula": "Lu24Ta16N20O46", "method": "Quenched from the melt with the learned potential PET-MAD, which also gave the vibrations, and relaxed with its cell in r²SCAN (our DFT code). The gap with vibrations is from one snapshot, so its difference from the gap at rest is noisy. A gap is at Γ. It passes over one filled level for every 20 anions, and up to as many empty ones that are spread over fewer than ten atoms. The optical permittivity is from r²SCAN in VASP.", "check_against_measurements": {"summary": "Barriers for holes were compared with 18 photoemission values from three groups, mostly of simple oxides on GaN. A change of insulator within one group's values was 0.63 eV off, against 1.03 eV for predicting no change, but among the metal oxides alone it was hardly better than predicting no change. Barriers for electrons failed the same check (1.6 eV off, no better than no change), and oxynitrides, the interface's own dipole and the other properties are unchecked.", "properties": {"barrier for holes": {"bar": "missed, with an error in a change of 0.63 eV, where 0.5 was allowed and predicting no change gives 1.03", "least_change_taken_as_resolved": "0.65 eV"}}, "failed": {"barrier for electrons": "an error in a change of 1.63 eV, against a bar of 0.50 and 1.60 for predicting no change"}}, "known_limit": "Against 12 measured cases on GaN and SiC, ten of this method's conduction edges were within about 0.8 eV, as often high as low. MgO's was about 3 eV too low, and that of an oxide of Al and Ti 1.5 eV too high. So a change in the barrier for electrons between insulators was no better than predicting none.", "caveats": ["By our own rule, a cell is partly crystallised if its cations' strongest Bragg peak is over half a perfect crystal's. Glassy ones have 0.15 to 0.4 of it, and some lie between.", "The hybrid's gaps of these glasses can miss those of real films by about 2 eV either way. Silica's is 9.9 eV against a measured 8.9 (Afanas'ev and Stesmans, 2000), and MgO's barriers on GaN are 2.3 eV for holes and 0.1 for electrons, against a measured 1.2 and 2.8 (Supardan and colleagues, 2019)."], "quench_ps": 13.8, "partly_crystallised": false, "density_g_cm3": 9.147, "optical_permittivity_zz": 4.933, "gap_ev": {"r2scan": 3.125, "hse06": 3.994, "dielectric_dependent_pbe0": 4.374, "dielectric_dependent_pbe0_with_vibrations": 4.142}, "cations": {"Lu": {"anions_around": 6.417, "median_bond_angstrom": 2.272}, "Ta": {"anions_around": 5.312, "median_bond_angstrom": 1.978}}, "largest_force_left_ev_angstrom": 0.564, "structure_from_learned_potential": {"lattice_angstrom": [[11.483, 0.0, 0.0], [0.0, 11.483, 0.0], [0.0, 0.0, 11.483]], "sites_fractional": [["Lu", 0.7526, 0.1333, 0.6159], ["O", 0.4285, 0.968, 0.8131], ["O", 0.4889, 0.0599, 0.4809], ["Lu", 0.4174, 0.3123, 0.2837], ["Ta", 0.2228, 0.0828, 0.322], ["O", 0.6988, 0.2342, 0.1248], ["N", 0.634, 0.1778, 0.9174], ["Ta", 0.5708, 0.5942, 0.2537], ["O", 0.131, 0.9005, 0.1747], ["O", 0.4944, 0.3202, 0.4808], ["O", 0.0712, 0.1573, 0.5967], ["O", 0.5901, 0.0277, 0.2253], ["O", 0.7207, 0.9946, 0.7575], ["N", 0.2475, 0.1598, 0.8714], ["Ta", 0.0589, 0.8429, 0.8443], ["Lu", 0.182, 0.6845, 0.5878], ["Ta", 0.0341, 0.9921, 0.5711], ["O", 0.0209, 0.1488, 0.9712], ["Lu", 0.7912, 0.8933, 0.9114], ["Lu", 0.0565, 0.184, 0.7816], ["N", 0.5991, 0.7642, 0.2197], ["Lu", 0.8398, 0.2012, 0.9479], ["Lu", 0.5469, 0.7728, 0.0305], ["Ta", 0.4393, 0.1834, 0.5678], ["O", 0.8883, 0.5303, 0.7571], ["O", 0.2683, 0.8607, 0.6761], ["O", 0.2433, 0.765, 0.4335], ["Ta", 0.006, 0.4478, 0.0652], ["N", 0.0776, 0.982, 0.7469], ["O", 0.994, 0.3275, 0.4505], ["N", 0.5583, 0.5625, 0.0845], ["O", 0.3033, 0.6809, 0.9929], ["Lu", 0.0943, 0.8176, 0.3381], ["Lu", 0.3238, 0.7246, 0.8056], ["N", 0.1252, 0.7075, 0.7765], ["Ta", 0.5155, 0.5196, 0.9281], ["O", 0.4737, 0.6169, 0.3892], ["N", 0.7285, 0.5725, 0.2908], ["N", 0.2159, 0.8887, 0.9212], ["Ta", 0.8964, 0.2391, 0.3496], ["Lu", 0.9229, 0.5355, 0.3337], ["O", 0.9378, 0.721, 0.3053], ["Lu", 0.6692, 0.4092, 0.4539], ["Lu", 0.8318, 0.5991, 0.919], ["Ta", 0.5804, 0.0472, 0.8255], ["Ta", 0.495, 0.9045, 0.2741], ["O", 0.3556, 0.231, 0.1185], ["Lu", 0.1779, 0.3246, 0.5254], ["N", 0.8097, 0.0341, 0.0516], ["N", 0.0938, 0.3694, 0.7424], ["Ta", 0.2538, 0.816, 0.0853], ["Lu", 0.404, 0.4855, 0.603], ["Lu", 0.2895, 0.3581, 0.816], ["O", 0.2607, 0.5383, 0.7571], ["Lu", 0.9091, 0.3982, 0.6247], ["O", 0.2137, 0.6921, 0.2], ["N", 0.0331, 0.5592, 0.9483], ["O", 0.8915, 0.7708, 0.7999], ["O", 0.6772, 0.464, 0.9088], ["O", 0.3153, 0.0752, 0.6351], ["N", 0.5576, 0.1659, 0.6878], ["O", 0.0358, 0.5694, 0.6118], ["N", 0.1314, 0.9921, 0.4313], ["N", 0.1517, 0.3586, 0.0241], ["N", 0.4026, 0.8641, 0.1294], ["O", 0.3732, 0.4444, 0.9687], ["N", 0.4211, 0.6929, 0.6289], ["O", 0.3516, 0.4734, 0.2304], ["O", 0.8797, 0.0209, 0.5416], ["Ta", 0.5543, 0.6979, 0.5362], ["N", 0.3486, 0.9791, 0.32], ["O", 0.8597, 0.5618, 0.1066], ["Ta", 0.2692, 0.0024, 0.787], ["Ta", 0.0754, 0.5352, 0.7798], ["O", 0.5094, 0.835, 0.4332], ["O", 0.0211, 0.8111, 0.5488], ["O", 0.073, 0.499, 0.207], ["O", 0.1544, 0.1234, 0.1674], ["O", 0.8667, 0.2105, 0.7624], ["O", 0.503, 0.6708, 0.8704], ["O", 0.9709, 0.8716, 0.9866], ["O", 0.7598, 0.2171, 0.4305], ["O", 0.8388, 0.5162, 0.4995], ["O", 0.9458, 0.1103, 0.2705], ["Lu", 0.9982, 0.0217, 0.1056], ["Lu", 0.2944, 0.601, 0.3518], ["O", 0.8671, 0.3644, 0.25], ["N", 0.2797, 0.2183, 0.3972], ["O", 0.3264, 0.3079, 0.6416], ["N", 0.6038, 0.9482, 0.968], ["Lu", 0.7927, 0.7221, 0.1873], ["O", 0.7341, 0.331, 0.6224], ["Lu", 0.3514, 0.9162, 0.5129], ["Lu", 0.7194, 0.4164, 0.1309], ["Ta", 0.218, 0.2081, 0.0375], ["Lu", 0.6353, 0.323, 0.7776], ["N", 0.2442, 0.5047, 0.4974], ["O", 0.8715, 0.3675, 0.0058], ["O", 0.5826, 0.4037, 0.2751], ["O", 0.5843, 0.5329, 0.5584], ["Lu", 0.2531, 0.527, 0.0885], ["O", 0.6986, 0.7429, 0.6005], ["O", 0.7388, 0.7423, 0.0025], ["Ta", 0.6547, 0.0811, 0.0765], ["Lu", 0.8774, 0.691, 0.6223], ["O", 0.4824, 0.4217, 0.778]]}, "structure_after_r2scan": {"lattice_angstrom": [[11.446, -0.017, -0.174], [-0.017, 10.929, -0.146], [-0.174, -0.146, 11.774]], "sites_fractional": [["Lu", 0.7421, 0.0024, 0.5769], ["O", 0.3971, 0.9534, 0.7926], ["O", 0.4845, 0.1067, 0.386], ["Lu", 0.4302, 0.2856, 0.2835], ["Ta", 0.1821, 0.0765, 0.3077], ["O", 0.6704, 0.2537, 0.0837], ["N", 0.6153, 0.1666, 0.878], ["Ta", 0.536, 0.5879, 0.2533], ["O", 0.0973, 0.9075, 0.2095], ["O", 0.505, 0.3323, 0.4815], ["O", 0.1513, 0.142, 0.6461], ["O", 0.6015, 0.0384, 0.2029], ["O", 0.7118, 0.9539, 0.7546], ["N", 0.2555, 0.1716, 0.8681], ["Ta", 0.0694, 0.8357, 0.8766], ["Lu", 0.1951, 0.6493, 0.6034], ["Ta", 0.0518, 0.9727, 0.598], ["O", 0.9993, 0.1649, 0.9578], ["Lu", 0.7851, 0.8885, 0.9146], ["Lu", 0.0233, 0.1867, 0.7855], ["N", 0.5608, 0.769, 0.2258], ["Lu", 0.8228, 0.243, 0.9609], ["Lu", 0.5252, 0.768, 0.0334], ["Ta", 0.4622, 0.1689, 0.5345], ["O", 0.874, 0.5302, 0.7706], ["O", 0.2048, 0.8816, 0.6327], ["O", 0.1951, 0.7339, 0.433], ["Ta", 0.0318, 0.462, 0.0994], ["N", 0.0904, 0.9794, 0.7825], ["O", 0.9986, 0.2895, 0.4894], ["N", 0.5371, 0.55, 0.0838], ["O", 0.3529, 0.7027, 0.9874], ["Lu", 0.0511, 0.8293, 0.3643], ["Lu", 0.3552, 0.7282, 0.8069], ["N", 0.1538, 0.6962, 0.8027], ["Ta", 0.5484, 0.494, 0.9117], ["O", 0.4536, 0.6257, 0.3964], ["N", 0.7014, 0.5814, 0.2965], ["N", 0.182, 0.8904, 0.9879], ["Ta", 0.9021, 0.2109, 0.3753], ["Lu", 0.8975, 0.552, 0.3351], ["O", 0.8969, 0.7439, 0.3181], ["Lu", 0.6744, 0.4308, 0.4446], ["Lu", 0.8332, 0.6027, 0.9463], ["Ta", 0.5676, 0.0189, 0.8066], ["Ta", 0.4845, 0.9346, 0.2638], ["O", 0.3905, 0.2286, 0.1074], ["Lu", 0.1914, 0.2963, 0.5202], ["N", 0.7967, 0.051, 0.0399], ["N", 0.0967, 0.387, 0.7578], ["Ta", 0.2525, 0.849, 0.1318], ["Lu", 0.428, 0.4822, 0.5902], ["Lu", 0.2906, 0.3622, 0.7877], ["O", 0.3231, 0.5482, 0.7307], ["Lu", 0.9116, 0.403, 0.624], ["O", 0.2457, 0.6857, 0.1819], ["N", 0.0219, 0.5631, 0.9683], ["O", 0.8999, 0.7614, 0.8087], ["O", 0.711, 0.4462, 0.9459], ["O", 0.3496, 0.0557, 0.592], ["N", 0.5879, 0.1164, 0.6308], ["O", 0.0234, 0.589, 0.6313], ["N", 0.1045, 0.0099, 0.4442], ["N", 0.1784, 0.3795, 0.0607], ["N", 0.4093, 0.9115, 0.1163], ["O", 0.3948, 0.4225, 0.9325], ["N", 0.4155, 0.7401, 0.6117], ["O", 0.3739, 0.4739, 0.2392], ["O", 0.9172, 0.0641, 0.6406], ["Ta", 0.544, 0.7278, 0.5198], ["N", 0.3052, 0.9529, 0.3006], ["O", 0.8569, 0.5722, 0.1356], ["Ta", 0.2547, 0.0411, 0.7486], ["Ta", 0.0477, 0.5492, 0.8017], ["O", 0.4989, 0.8699, 0.427], ["O", 0.9681, 0.8289, 0.5485], ["O", 0.0682, 0.5166, 0.2564], ["O", 0.1751, 0.1129, 0.1338], ["O", 0.8508, 0.2697, 0.7833], ["O", 0.5385, 0.6528, 0.8612], ["O", 0.9521, 0.8655, 0.9968], ["O", 0.8014, 0.0952, 0.4226], ["O", 0.8413, 0.5359, 0.5048], ["O", 0.9916, 0.1377, 0.2631], ["Lu", 0.9965, 0.0308, 0.0862], ["Lu", 0.2461, 0.5676, 0.3403], ["O", 0.8236, 0.3494, 0.3169], ["N", 0.2602, 0.2172, 0.366], ["O", 0.3555, 0.2912, 0.6313], ["N", 0.5888, 0.9374, 0.9479], ["Lu", 0.7585, 0.7391, 0.2001], ["O", 0.7541, 0.3184, 0.5698], ["Lu", 0.3182, 0.8892, 0.4887], ["Lu", 0.7192, 0.4219, 0.1537], ["Ta", 0.2473, 0.2197, 0.0345], ["Lu", 0.6694, 0.2809, 0.7243], ["N", 0.2462, 0.4844, 0.5036], ["O", 0.9097, 0.3487, 0.0927], ["O", 0.582, 0.3943, 0.2792], ["O", 0.6007, 0.5661, 0.5593], ["Lu", 0.3266, 0.5327, 0.0707], ["O", 0.6995, 0.8046, 0.5632], ["O", 0.7264, 0.7439, 0.017], ["Ta", 0.6374, 0.0851, 0.0499], ["Lu", 0.8552, 0.6938, 0.6305], ["O", 0.5434, 0.4176, 0.7592]]}, "run_times": ["r²SCAN and HSE06 on the channel's crystal in our DFT code (4 atoms): 11 s on 16 vCPUs (Intel Xeon).", "melt, quench and vibrations of the glass with PET-MAD, 6 runs (106 atoms): 2,332 to 2,651 s each on 4 vCPUs (AMD EPYC).", "r²SCAN relaxation of the glass in our DFT code, 6 runs (106 atoms): 667 to 1,831 s each on 16 vCPUs (AMD EPYC, Intel Xeon).", "levels of the glass in our DFT code, once with HSE06 and twice with dielectric-dependent PBE0, 6 runs (106 atoms): 679 to 991 s each on 16 vCPUs (Intel Xeon).", "melt and quench of the insulator on the channel with PET-MAD, 10 runs (282 atoms): 724 to 1,543 s each on 16 vCPUs (AMD EPYC, Intel Xeon).", "r²SCAN relaxation of the stack in our DFT code, 10 runs (372 atoms): 419 to 1,287 s each on 16 vCPUs (Intel Xeon)."]}